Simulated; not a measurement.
{"property": "capture of carriers at a defect's level", "host": "α-quartz SiO₂", "formula": "SiO2", "space_group": "P3_221", "defect": "Al on a site of Si next to F on a site of O", "symbol": "Al_Si–F_O", "level": "(+1/0)", "series": ["Capture at the levels of Al_Si–F_O in α-quartz SiO₂", "Capture at the (+1/0) level of Al_Si in α-quartz SiO₂, alone and with a neighbouring defect", "Capture at the (+1/0) level of F_O in α-quartz SiO₂, alone and with a neighbouring defect"], "method": "Every value is calculated by DFT, and not measured, in our plane-wave PAW DFT code. Each is under its method's name: the screened hybrid HSE06; DD-r²SCAN, which is r²SCAN with a share of 1/ε∞ = 0.417 of unscreened exact exchange; the middle-range hybrid HISS; or plain r²SCAN, whose gap is too narrow. The cell has 144 sites, on r²SCAN's lattice, with one mean-value k-point and smooth cutoffs centred on 510 eV (HSE06 and HISS) and 570 eV (DD-r²SCAN and r²SCAN). Each charge's start came from a search of many sites, shapes and spins in r²SCAN and HSE06, on an earlier build. HSE06 relaxed those starts. To find two states that a downhill path joins, one charge's structure is then given the other charge and relaxed. Each method relaxed both states at those spins, and followed each along the line through the minima, with closed shells kept unpolarised. Lower electronic states were searched for at both minima's structures, and not at the other points. The points take a looser SCF tolerance than the default, which moved a test's energy by under 0.2 meV. Where the carrier leaves its orbital on the defect, the difference of the two curves is extended as a straight line. Levels have Kumagai and Oba's correction (Phys. Rev. B 89, 195205), and count from that method's own band edges. The ions beyond the cell are added, as a second vibration that a point charge displaces, to the relaxation energies, Huang–Rhys factors, light, barriers and cross-sections. Cross-sections follow Alkauskas, Yan and Van de Walle (Phys. Rev. B 90, 075202), on each method's anharmonic curves. All take HSE06's electron–phonon coupling with the bands within 26 meV of the edge, uncorrected for the cell's charge, and a point charge's Sommerfeld factor at HSE06's harmonic mean mass. That analysis is by our own code. There is no spin–orbit coupling, dispersion term, vibrational entropy or narrowing of the gap by vibrations.", "lab_check": {"result": "This kind missed most of the marks that were set before it was compared with measurements. Only its levels passed. The figures are HSE06's, mostly for Si, Ge and GaN, and no gate oxide or silicon nitride was checked.", "levels": "Passed in HSE06 and DD-r²SCAN, and missed in the other two. 55 of 57 were found, and missed by 0.13 eV on average (10% of the gap), and by up to 0.67. DD-r²SCAN's missed by 0.13, HISS's by 0.18 and r²SCAN's by 0.28. Differences within a host missed by 0.14 eV, which is 90% of their mean size, though those over 0.2 eV had the right sign in 93% of pairs. The only three in oxides (Ga₂O₃ and ZnO) were all about 0.4 eV too shallow (34 to 71% of their depth). HSE06's gaps of GaN and AlN are 8% too narrow, and the other hybrids' 5 to 16% too wide. Oxides' gaps may be further off.", "relaxation_energies": "Missed. 20 were too large by 0.17 eV on average (53% of the measured mean), as an offset and not a factor, and the other hybrids' were larger still. In GaN about 0.07 eV of that comes from how the measured ones are defined. Changes within a host were good to 28%, and those over 0.1 eV had the right sign in 96% of pairs. Ten phonon energies were 37% too low, largely as they leave out the ions beyond the cell.", "light": "Missed. All 16 energies were too low, by 0.45 eV on average (17%; DD-r²SCAN's missed by 12% and HISS's by 11%) and by up to 1.3 in ZnO, though changes over 0.2 eV within a host all had the right sign. Ten widths in GaN were within 11% on average, but their order was unreliable.", "cross_sections": "Missed badly. 30 of 44 got a value. The 16 that release under three times their relaxation energy were off by a median factor of 10, and by up to 10⁵. The other 14 were off by a median factor of about 6,000, and by up to 10¹⁰ or more, nearly all too low, as were all 7 at attractive centres.", "barriers": "Missed. The cross-sections' own had a value for only 11, which missed by 0.02 eV on average, or as much as their size. Of the 16 classical barriers on the curves, 8 were under 0.1 eV, and the rest were 0.12 to 2.3 eV. So a high barrier or a small cross-section here doesn't show that the real capture is slow."}, "known_error": "A random sample, of 69 levels of 25 defects, was repeated in HSE06 in a cell about twice as large, at one k-point. In gaps over 2 eV the levels moved by 0.3% of the gap on average, the relaxation energies by 1.5% of their mean and the barriers by 5% of theirs. In narrower gaps those were 1.3%, 7% and 27%, the last mostly in a few cases. Cross-sections typically moved under twofold, but at worst by over 10⁵ (in Ge). By the later, fuller set of those repeats, about one in nine distances between the minima, and one in seven Huang–Rhys factors, moved by 10% or more. Searching 26 crossings in all coordinates changed their barriers by about 20% of their mean, and lowered 5 by over 0.1 eV. In a small cell, VASP's HSE06 repeated 172 sums of the two relaxation energies to 0.3% of their mean in the wider gaps, and to 0.5% in the narrower. In one more it ended in another electronic state, and was 55% higher. A barrier that rests on an extended curve is rough. Searching 61 defects again, with three times the random moves, found a lower state at 7 of their 183 stable charges (4%).", "definitions": "Q is the mass-weighted distance along the straight line from the higher charge's minimum (x = 0) to the lower's (x = 1). A charge's relaxation energy is its energy at the other's structure above its own minimum. Its phonon energy is from the cell's curvature along Q about that minimum, and its Huang–Rhys factor counts the phonons in its relaxation. A barrier on the curves is the least classical energy at which the two states meet, with the carrier at its band's edge. Tunnelling or a crossing off the line can make a real activation energy far lower, and a repulsive centre's field adds to it. Marcus's is (released − λ)²/4λ, for the mean relaxation energy λ, where the two are within twofold. A capture is inverted if it releases more than the final charge's relaxation energy. Light's energies are vertical ones, between the level and that band's edge. They're given where they lie in the gap and both charges keep the carrier on the defect, and don't show that it glows. A width is at half height, for a Gaussian. It takes one vibration along the line for all those in the cell, and so is narrower than they would give wherever soft and stiff ones both take part. A cross-section is for direct capture by many phonons alone, into one final structure, and is the coefficient over √(3kT/m), with the density-of-states mass. It leaves out capture through excited or hydrogen-like states, other vibrations, Auger capture and light, so a real one can be far larger. The carrier is taken to be in its band, though many oxides trap holes by themselves. A host's atom between the sites, with an empty site beside it, has sometimes just swung aside by about 1 Å, with its bonds whole. A small v is a vacancy.", "notes_with_values_in_HSE06_unless_they_name_another_method": ["Some of these results are doubtful; see the notes after them."], "band_gap_eV": {"HSE06": 7.82, "DD-r²SCAN": 10.58, "HISS": 8.97, "r²SCAN": 6.61}, "level_above_valence_band_eV": {"HSE06": 0.1, "DD-r²SCAN": 1.68, "HISS": 0.57, "r²SCAN": -0.18}, "distance_between_the_minima_u½Å": {"HSE06": 2.51, "DD-r²SCAN": 2.13, "HISS": 2.15, "r²SCAN": 1.04}, "longest_move_of_an_atom_Å": {"HSE06": 0.28, "DD-r²SCAN": 0.18, "HISS": 0.18, "r²SCAN": 0.11}, "part_of_each_relaxation_energy_from_ions_beyond_the_cell_eV": 0.33, "states": [{"charge": 1, "net_spin_μB": 1, "structure_in_HSE06": "One F lies on a 2-fold site of O, with 1 Si at 1.68 Å and 1 Al at 1.82 Å. One Al lies on a 4-fold site of Si, with 3 O at 1.66 to 1.73 Å and 1 F at 1.82 Å. Those two atoms are 1.82 Å apart.", "relaxation_is_a_rough_one_from_an_extended_curve_in": "HSE06, HISS and r²SCAN", "relaxation_energy_eV": {"HSE06": 0.81, "DD-r²SCAN": 1.45, "HISS": 1.23, "r²SCAN": 0.4}, "phonon_energy_meV": {"HSE06": 26, "DD-r²SCAN": 45, "HISS": 43, "r²SCAN": 23}, "Huang_Rhys_factor": {"HSE06": 21.0, "DD-r²SCAN": 27.0, "HISS": 24.0, "r²SCAN": 5.6}}, {"charge": 0, "net_spin_μB": 0, "structure_in_HSE06": "One F lies on a 2-fold site of O, with 1 Si at 1.65 Å and 1 Al at 1.90 Å. One Al lies on a 4-fold site of Si, with 3 O at 1.68 to 1.69 Å and 1 F at 1.90 Å. Those two atoms are 1.90 Å apart.", "relaxation_energy_eV": {"HSE06": 1.18, "DD-r²SCAN": 1.82, "HISS": 1.75, "r²SCAN": 0.46}, "phonon_energy_meV": {"HSE06": 34, "DD-r²SCAN": 57, "HISS": 55, "r²SCAN": 32}, "Huang_Rhys_factor": {"HSE06": 28.0, "DD-r²SCAN": 29.0, "HISS": 29.0, "r²SCAN": 6.8}}], "electron_capture": {"reaction": "Al_Si–F_O(+1) + e⁻ → Al_Si–F_O(0)", "centre": "attractive", "energy_released_eV": {"HSE06": 7.72, "DD-r²SCAN": 8.9, "HISS": 8.41, "r²SCAN": 6.79}, "barrier_rests_on_an_extended_curve_in": "r²SCAN", "barrier_on_the_curves_eV": {"HSE06": "over 2.5", "DD-r²SCAN": "over 2.5", "HISS": "over 2.5", "r²SCAN": "over 2.5"}, "Marcus's_barrier_eV": {"HSE06": "over 2.5", "DD-r²SCAN": "over 2.5", "HISS": "over 2.5", "r²SCAN": "over 2.5"}, "emitted_light_eV": {"HSE06": 6.55, "DD-r²SCAN": 7.08, "HISS": 6.66, "r²SCAN": 6.33}, "its_width_at_0_K_eV": {"HSE06": 0.65, "DD-r²SCAN": 0.81, "HISS": 0.79, "r²SCAN": 0.51}, "absorbed_light_that_frees_the_carrier_eV": {"DD-r²SCAN": 10.34}, "doubts_on_the_cross_section": "In HSE06 the capture releases over three times its relaxation energy, where one vibration gives far too little, and other routes usually take over. An attractive centre often captures much faster through its hydrogen-like states.", "direct_multiphonon_cross_section_at_300_K_cm²": {"HSE06": "under 1e-24", "DD-r²SCAN": "under 1e-24", "HISS": "under 1e-24", "r²SCAN": "under 1e-24"}, "in_HSE06": {"coupling_eV_per_u½Å": 0.025, "coupling_taken_at": "Al_Si–F_O(+1)", "Sommerfeld_factor_at_300_K": 25.0}}, "hole_capture": {"reaction": "Al_Si–F_O(0) + h⁺ → Al_Si–F_O(+1)", "centre": "neutral", "energy_released_eV": {"HSE06": 0.1, "DD-r²SCAN": 1.68, "HISS": 0.57, "r²SCAN": -0.18}, "barrier_rests_on_an_extended_curve_in": "HSE06, DD-r²SCAN and HISS", "barrier_on_the_curves_eV": {"DD-r²SCAN": 0.01}, "Marcus's_barrier_eV": {"HSE06": 0.2, "DD-r²SCAN": 0.0, "HISS": 0.14, "r²SCAN": 0.22}, "emitted_light_eV": {"DD-r²SCAN": 0.24}, "absorbed_light_that_frees_the_carrier_eV": {"HSE06": 1.27, "DD-r²SCAN": 3.51, "HISS": 2.31, "r²SCAN": 0.28}, "direct_multiphonon_cross_section_at_300_K_cm²": {"HSE06": 3.6e-17, "DD-r²SCAN": 6.7e-15, "HISS": 2.2e-16, "r²SCAN": 2.8e-19}, "its_range_among_the_hybrids_in_decades": 2.3, "in_HSE06": {"coupling_eV_per_u½Å": 0.021, "coupling_taken_at": "Al_Si–F_O(+1)", "Sommerfeld_factor_at_300_K": 1.0, "coefficient_at_300_K_cm³_per_s": 2.1e-10, "cross_section_cm²": {"150 K": 4.4e-18, "450 K": 1e-16}, "its_activation_energy_near_300_K_eV": 0.07}}, "agreement_between_methods": {"the_level_lies": {"in the gap's lower half": "HSE06, DD-r²SCAN and HISS", "outside the gap": "r²SCAN"}, "the_lower_barrier_on_the_curves_is": {"the hole's": "HSE06, DD-r²SCAN, HISS and r²SCAN"}, "the_electron's_capture_is": {"inverted": "HSE06, DD-r²SCAN, HISS and r²SCAN"}, "the_hole's_capture_is": {"not inverted": "HSE06, HISS and r²SCAN", "inverted": "DD-r²SCAN"}, "range_of_λ_among_the_hybrids_as_percent_of_its_mean": 47}, "atoms_in_HSE06": {"orbital_that_takes_the_carrier": "By Löwdin's projections at x = 0.5 and one k-point, which can make like atoms differ, it has 32% on O3 (mostly p), 22% on O2 (mostly p) and 10% on O5 (mostly p), and 10% on the half of the atoms that is furthest from the defect.", "bonds_and_near_distances_that_change_most_Å_from_+1_to_0": ["O2–O3 2.63 → 2.88", "F1–Al1 1.817 → 1.899", "Si3–O3 1.653 → 1.582", "O3–Al1 1.731 → 1.681", "O2–Si2 1.626 → 1.585", "Si1–F1 1.680 → 1.647", "Si4–O5 1.631 → 1.600"], "columns": "atom | place at x = 0, in Å from the defect's middle | move to x = 1, in Å | moments at x = 0 and 1, in μB | Bader charges likewise", "nearest_atoms": ["F1 | -0.55 0.32 -0.65 | 0.03 0.04 0.05 | 0.00 0.00 | -0.90 -0.90", "Al1 | 0.55 -0.32 0.65 | 0.13 0.06 0.09 | 0.01 0.00 | 2.60 2.59", "O1 | -0.15 -1.71 1.21 | 0.04 0.03 -0.04 | 0.01 0.00 | -1.67 -1.68", "Si1 | -2.07 0.07 -1.31 | 0.07 0.03 0.04 | 0.00 0.00 | 3.35 3.35", "O2 | 0.80 1.02 1.65 | -0.19 -0.02 0.20 | 0.29 0.00 | -1.43 -1.68", "O3 | 2.09 -0.39 -0.15 | 0.02 -0.04 0.00 | 0.47 0.00 | -1.27 -1.68", "Si2 | 1.66 2.15 2.43 | -0.10 -0.03 0.01 | 0.01 0.00 | 3.35 3.34", "Si3 | 3.15 0.18 -1.28 | -0.05 -0.06 0.03 | 0.01 0.00 | 3.34 3.35", "O4 | 2.62 2.77 1.31 | -0.11 -0.04 -0.03 | 0.02 0.00 | -1.66 -1.68", "O5 | 3.14 -1.00 -2.37 | 0.05 0.05 -0.10 | 0.08 0.00 | -1.61 -1.68", "Si4 | 4.06 -2.18 -3.02 | 0.01 0.03 -0.03 | 0.00 0.00 | 3.35 3.35"]}, "curves_in_HSE06": {"columns": "x | Q in u½Å | the cell's energy in eV above its own minimum, of Al_Si–F_O(+1) | of Al_Si–F_O(0). Brackets mark a point that the curve leaves out, as one charge's electrons are changing their state there or before it, and a dash one that wasn't obtained.", "points": ["-1.89 | -4.74 | 2.605 | 7.235", "-1.42 | -3.56 | 1.411 | 5.042", "-0.97 | -2.43 | 0.621 | 3.313", "-0.56 | -1.42 | 0.195 | 2.075", "0.00 | 0.00 | 0.000 | 0.843", "0.25 | 0.63 | 0.029 | 0.474", "0.50 | 1.26 | 0.102 | 0.211", "0.75 | 1.88 | (0.192) | 0.053", "1.00 | 2.51 | (0.289) | 0.000", "1.41 | 3.53 | (0.506) | 0.143", "1.83 | 4.60 | – | 0.606", "2.25 | 5.66 | – | 1.406", "2.69 | 6.76 | – | 2.604"]}, "host_crystal": {"primitive_cell_Å": ["4.9192 0.0000 0.0000", "-2.4596 4.2602 0.0000", "0.0000 0.0000 5.4160"], "supercell_matrix": [[-2, 1, 0], [-2, -3, 0], [2, 1, 2]], "nearest_image_Å": 13, "means_over_directions_in_r²SCAN": {"optical_permittivity": 2.4, "static_permittivity": 4.5, "mean_longitudinal_optical_phonon_meV": 124}, "masses_of_one_band_and_valley_in_HSE06": {"electron": {"density_of_states": 0.49, "harmonic_mean": 0.49}, "hole": {"density_of_states": 4.2, "harmonic_mean": 3.0}}}, "notes_on_the_results": {"notes_with_values_in_HSE06_unless_they_name_another_method": ["In DD-r²SCAN the carrier changes its orbital on the defect between the minima. The curves keep to one orbital, so barriers beyond that change are less sure.", "In r²SCAN the level lies outside the gap, so one of the two charges would give up its carrier to a band.", "In r²SCAN part of the carrier's orbital lies far from the defect's middle, so its values may depend on the cell's size.", "A level that involves a strongly relaxed state can depend on the cell. "]}, "run_times": ["HSE06 relaxation and search for lower electronic states in our DFT code, 3 runs (144 atoms): 17 to 24 s each on one H100.", "HSE06 in our DFT code: both charges' relaxations, the points of both curves, and the searches for lower electronic states (144 atoms): 210 s on one H100.", "HSE06 relaxation of the perfect supercell, and band edges in the primitive cell, in our DFT code (144 atoms): 15 s on one H200.", "HSE06 electron–phonon couplings with the band edges in our DFT code (144 atoms): 86 s on one H100.", "DD-r²SCAN in our DFT code: both charges' relaxations, the points of both curves, and the searches for lower electronic states (144 atoms): 242 s on one H100.", "DD-r²SCAN relaxation of the perfect supercell, and band edges in the primitive cell, in our DFT code (144 atoms): 16 s on one H200.", "HISS in our DFT code: both charges' relaxations, the points of both curves, and the searches for lower electronic states (144 atoms): 211 s on one H100.", "HISS relaxation of the perfect supercell, and band edges in the primitive cell, in our DFT code (144 atoms): 24 s on one H200.", "r²SCAN in our DFT code: both charges' relaxations, the points of both curves, and the searches for lower electronic states (144 atoms): 532 s on 32 vCPUs (AMD EPYC 9755).", "r²SCAN relaxation of the perfect supercell, and band edges in the primitive cell, in our DFT code (144 atoms): 10 s on 32 vCPUs (AMD EPYC)."]}